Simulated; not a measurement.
{"formula": "Ti4NbN2", "space_group": "R-3m", "property": "optical response and colour of a metal", "method": {"name": "r²SCAN", "program": "dft", "known_error": "In our tests on 21 metals, its reflectance near 633 nm missed the measured one by 4 percentage points in the median, but by 19 to 28 in copper, TiN and AuAl₂, and in an earlier test by 38 in VN."}, "notes": ["The spectrum is that of independent particles, without local fields or spin–orbit coupling. The free electrons' damping isn't calculated, but taken as 0.1 eV. The transitions between bands are smeared by 0.1 eV, and their lifetimes, which would smooth peaks and dips, are left out.", "A reflectance is a flat surface's at normal incidence, and the colour is that of its mirror reflection in daylight. They and ε are means over polarisations. The film is free-standing and has that mean ε, and the sunlight is AM1.5G. The sphere is far smaller than the wavelength, and a value for a range is a mean over photon energy.", "These are the figures of the magnetic order that is given, and can change much with that order. The plasma energy and colour can be far off if the moments are false.", "The lowest plasmon is taken as the first energy at which ε₁ rises through zero with an ε₂ under 2, or under 5 if that zero is sharp. The strongest peak of energy loss can lie far higher. Over 8 eV ε₁ often grazes zero, so the plasmon can be many eV wide, and another zero could have counted. Its energy hasn't been tested against measurement."], "caution": "The crystal's structure or ground state is in some doubt; see the notes after the results.", "structure": {"cell": {"a": 2.973, "c": 36.418}, "sites": [["Ti", "6c", 0, 0, 0.1325], ["Ti", "6c", 0, 0, 0.4018], ["Nb", "3a", 0, 0, 0], ["N", "6c", 0, 0, 0.2333]], "relaxed_in": "r²SCAN", "starting_structure": "a calculated one from the Alexandria database"}, "values": {"unscreened_plasma_energy_of_free_electrons_eV": 3.18, "least_unscreened_plasma_energy_over_polarisations_eV": 1.78, "polarisation_of_plasmon_and_onset": "across c", "lowest_plasmon_eV": 17.06, "interband_onset_eV": null, "reflectance_percent": {"450 nm": 50, "550 nm": 52, "633 nm": 53, "650 nm": 54}, "permittivity_at_633_nm": {"ε1": 0.49, "ε2": 19}, "interband_ε2": {"0.5 eV": 83, "0.75 eV": 57, "1 eV": 33, "1.25 eV": 25, "1.5 eV": 22, "2 eV": 19, "3 eV": 16, "5 eV": 9.5}, "colour_CIELAB": {"L*": 77, "a*": 1, "b*": 2, "C*": 2}, "sunlight_absorbed_by_an_opaque_piece_percent": 43, "daylight_through_a_10_nm_film_percent": 24, "width_of_hyperbolic_range_eV": 0.0, "absorption_of_a_small_sphere_in_water_um2_per_um3": {"400 to 700 nm": 14, "700 to 1350 nm": 5.4}, "mean_interband_ε2_from_800_to_2500_nm": 41}, "ground_state": {"method": "r²SCAN", "program": "dft", "energy_above_hull_meV_per_atom": 81, "magnetic_order": "ferromagnetic", "kind_of_order_is_decided_in_this_method": false}, "notes_on_the_results": {"notes": ["The free electrons' plasma energy is 3.18 eV (3.7 across c and 1.8 along c). The plasmon is given for light polarised across c, where the crystal conducts best. That polarisation's ε₁ first rises through zero at 1.33 eV, but with an ε₂ of 22 that is too damped to count as a plasmon. The lowest zero that is sharp, or has little loss, is the plasmon at 17.06 eV.", "Up to 8 eV, the mean ε₂ of the transitions between bands has a local peak of 9.6 at 5.1 eV. For light polarised across c, the ε₂ of the transitions between bands is already over 1 at 0.3 eV, the lowest energy that is looked at, so no onset is given. A clear window, in which it stays under 1 just above the plasmon, is looked for only where the plasmon lies under 5 eV.", "Between 0.5 and 5 eV, a small sphere of it in water absorbs with its most prominent peak at 4.56 eV, where its cross-section for each volume is 59 μm² per μm³ and ε is −1.6 + 7.4i for the polarisation that absorbs most. The sphere's plasmon needs ε₁ near −3.5 and a small ε₂.", "From 2.81 eV to 3.19 eV, ε₁ is negative for one polarisation and positive for another, and that is the widest of several such stretches. But to count as hyperbolic it has to be larger in size than ε₂ in both, and no such range is 0.05 eV wide. Within that stretch it comes nearest at 2.92 eV, where ε is 0.65 + 16i across c and −0.60 + 15i along c.", "The remaining notes are on the crystal's structure and ground state.", "The magnetic order is undecided, since the lowest states are too close to rank with confidence. DFT often gives a metal weak moments that the real one lacks, so this one's may not be real."]}, "run_times": {"this_property": ["r²SCAN single point with independent-particle optics (7 atoms, 1,250 k-points, 625-point k-mesh for the optics, 92 bands, k·p interpolation between the k-points, spin-polarised): 32 s on 16 vCPUs (AMD EPYC)."]}}